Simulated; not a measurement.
{"film": "amorphous In–Ga–Zn oxide (In:Ga:Zn = 2:1:3)", "defect": "an oxygen vacancy", "method": "Plane-wave PAW DFT in VASP 6.6.1, with the potentials In_d, Ga_d_GW, Zn, O and H, at 450 eV, in a periodic amorphous cell of about 72 metal atoms, made self-consistent at the one k-point (¼, ¼, ¼). Each run begins with a rough one in PBEsol, which in a charged cell gives a BRMIX warning, as it starts from neutral atoms. Every run is a single point at a structure that r²SCAN relaxed in our DFT code, in a cell that a learned potential had quenched. A defect's structure is a minimum from a search about one site. It needn't be the lowest there, nor its charge the stable one. The cell has one defect for about 100 O, and a uniform background cancels any charge. Its O are matched to the perfect film's by the least movement, which also names any vacant site, and a distance from the defect is from the nearest of that site and its H. r²SCAN and LAK are meta-GGAs, and HSE06 is a screened hybrid. A shift is a core electron's binding energy, as XPS sees it, less its element's mean in the perfect cell. An initial-state shift has no hole, and is that of the depth of r²SCAN's 1s level, for the metals too. A shift with the hole comes from the cost in total energy of taking an electron from one atom's O 1s, In 3d, Ga 2p or Zn 2p shell and out of the cell, while the valence electrons relax, without spin, and the atoms and the other core electrons are held. That cost less the 1s level's depth is set against its mean over eight O, or two atoms of that metal, drawn at random from the perfect cell, and the difference is added to the initial-state shift. A defect's cell is aligned with the perfect one on the levels of the half of the atoms that lie furthest from the defect. The atoms described are any hydroxyl's O, the nearest metal to any H on metal and, where electrons are trapped, the nearby metal or pair of metals whose spheres gain most s electrons in r²SCAN. Beside an H, those must also match the metals that hold the electrons in our DFT code. If that leaves no O or no metal, the most changed one is added, which is that within 4 Å whose 1s level the defect moves most, up or down. In, Ga and Zn count as bonded to O within 2.65, 2.35 and 2.5 Å, and to H within 2.45, 2.2 and 2.25, and H to O within 1.3.", "film's_making": "The film is modelled by 7 cubic, periodic and stoichiometric cells of 162 atoms, with no surface and no hydrogen of their own. A learned potential cooled each from a melt, at 10 K/ps from 1,900 to 700 K, at no pressure. 3 more of this film's cells were dropped for beginning to crystallise. r²SCAN relaxed the cells to zero pressure, though a cube keeps a shear stress of about 1 GPa, and aged them: it put a vacancy (neutral, and +2) or a proton at each O, or a hydride beside each metal atom, relaxed, undid that and relaxed again, and kept any form that was over 0.04 eV lower with no O–O or metal–metal bond. A wider search can still find lower ones. A sputtered or ALD film isn't made so, and its structure may differ.", "known_errors": "An initial-state shift can have the wrong sign beside a defect: in our first 450 or so defects, r²SCAN's hole added 0.4 to 1.0 eV at a hydroxyl, and took 0.3 to 1.0 eV from a metal with trapped electrons, 0.2 ± 0.1 from a hydride's metal and 0.1 ± 0.2 from an O beside a vacancy. Beside a charged defect that was alone, with no free carriers, the shifts would be roughly 0.2 eV higher for each positive charge and lower for each negative one, which can be 100% of them, and that isn't added. The few drawn atoms leave the zero of the shifts with a hole unsure by about 0.04 eV, or 8% of a shift of 0.5 eV. In five defects' cells, a cutoff of 600 eV or four k-points moved r²SCAN's shifts by at most 0.01 eV, or 2% of their mean size. Between gases, such shifts were within about 5% of those of PySCF with all electrons, though each metal had only two or three gases. No larger cell was tried, and no second code has repeated a film.", "lab_check": "Against hydroxyls' measured O 1s shifts in eight crystalline hydroxides and oxyhydroxides, r²SCAN's were 14% (0.16 eV) off on average, mostly too small, which passes our bar of 25%. LAK's and HSE06's were 12% off. In amorphous InGaZnO₄, ZnGa₂O₄ and ZnAl₂O₄, seven separations of O 1s from a metal's line, less the same in that metal's own oxide, were 92% (0.23 eV) off in r²SCAN, which misses that bar, though the sources themselves scatter by 0.1 to 0.3 eV. The shifts of metal–metal bonds in GaSe and InSe had the right sign and were 33% too small, but are too few for a test. No shift at a vacancy or a hydride was checked.", "series": "XPS shifts: oxygen vacancies in amorphous In–Ga–Zn oxide (In:Ga:Zn = 2:1:3)", "cell": {"name": "cell 3, site 121", "atoms_with_no_defect": "In24 Ga12 Zn36 O90", "side_Å": 12.69, "film's_density_g/cm³": 6.06}, "charge": "+2", "metals_about_the_vacant_site_in_the_perfect_film": "In2Zn2", "atoms_within_4_Å_of_the_defect_or_described_below,_by_their_numbers_in_this_cell,_xyz_in_Å": "the vacant site: 0.00 0.00 0.00; In 22: -1.81 0.58 1.42; In 5: 2.36 -0.56 0.25; Zn 41: 0.74 1.23 -2.11; O 123: 1.90 -0.33 -1.87; O 122: 1.44 -2.43 0.30; O 119: 0.91 2.59 -0.74; O 125: -2.39 -2.04 0.54; O 151: -3.23 0.50 -0.07; O 124: -1.30 2.56 1.60; O 89: 2.23 -0.61 2.36; O 81: -1.13 -0.21 3.11; O 85: 1.76 2.12 1.89; O 143: -0.91 1.17 -3.05; O 121: -0.01 -2.81 -1.99; Zn 58: -1.62 -2.87 -1.02; Zn 69: -2.57 1.24 -2.00; O 118: -2.65 -1.46 -2.20; Zn 42: 1.39 -1.73 -3.02; O 108: 3.66 1.05 -0.46; Ga 29: -3.63 -1.23 -0.64; In 3: -0.84 3.81 -0.21", "atoms": [{"line": "O 1s of atom 151", "is": "the most changed O within 4 Å", "neighbours_(and_how_many_O_each_metal_has)": "Ga at 1.87 Å (4 O), Zn at 2.03 Å (4 O), In at 2.06 Å (3 O), Zn at 2.17 Å (4 O)", "from_the_defect_Å": 3.27, "in_the_perfect_film": "Ga at 1.91 Å (4 O), Zn at 2.00 Å (4 O), Zn at 2.11 Å (4 O), In at 2.17 Å (4 O)", "moved_from_there_Å": 0.14, "initial-state_shift_in_r²SCAN_eV": 1.29, "of_which_the_change_from_the_perfect_film_eV": 0.62, "shift_with_the_hole_eV": {"r²SCAN": 1.16, "LAK": 1.16, "HSE06": 1.26}}, {"line": "In 3d of atom 22", "is": "the most changed metal within 4 Å", "neighbours": "O at 1.98, 2.05 and 2.06 Å; nearest metal Ga at 3.29 Å", "from_the_defect_Å": 2.38, "in_the_perfect_film": "O at 2.04, 2.07, 2.07 and 2.17 Å; nearest metal Zn at 3.10 Å", "moved_from_there_Å": 0.35, "initial-state_shift_in_r²SCAN_eV": 1.46, "of_which_the_change_from_the_perfect_film_eV": 1.19, "shift_with_the_hole_eV": {"r²SCAN": 1.2, "LAK": 1.2, "HSE06": 1.46}}], "other_atoms_within_4_Å": {"columns": "the atom (and its neighbours), its distance from the defect in Å, its initial-state shift in r²SCAN, and the change in that from the perfect film, in eV", "rows": ["In 5 (5 O, was 6 O) 2.44 0.19 0.22", "Zn 41 (4 O) 2.55 0.29 0.42", "O 123 (In2Zn2) 2.68 0.60 0.54", "O 122 (In2Ga, was In2GaZn) 2.84 -0.29 -0.28", "O 119 (In2GaZn) 2.85 -0.07 0.09", "O 125 (GaZn2) 3.19 0.64 0.25", "O 124 (In2Zn2) 3.29 0.30 0.30", "O 89 (In2Zn) 3.30 -0.39 0.15", "O 81 (In3) 3.31 0.28 0.48", "O 85 (InGaZn) 3.34 -0.09 -0.01", "O 143 (InZn3) 3.39 0.40 0.25", "O 121 (InZn3) 3.44 -0.26 0.15", "Zn 58 (4 O) 3.45 0.25 0.33", "Zn 69 (4 O) 3.48 0.16 0.23", "O 118 (Ga2Zn) 3.74 -0.10 0.16", "Zn 42 (4 O) 3.75 -0.08 0.29", "O 108 (In3Zn) 3.84 0.11 0.16", "Ga 29 (4 O) 3.88 0.47 0.25", "In 3 (6 O) 3.91 -0.07 0.02"]}, "initial-state_shifts_in_r²SCAN_of_the_cell's_89_O": {"mean_change_from_the_perfect_film_of_the_13_within_4_Å_eV": 0.22, "greatest_eV": {"here": 1.29, "at_the_same_sites_in_the_perfect_film": 0.71}, "number_over_+0.8_eV": {"here": 1, "at_the_same_sites_in_the_perfect_film": 0}}, "rough_addition_to_the_shifts_beside_the_defect_if_it_were_alone,_with_no_background_or_free_carriers,_as_a_point_charge_in_the_film's_calculated_static_permittivity_eV": 0.37, "mean_seconds_for_one_hole_on_16_vCPUs,_with_the_last_two_starting_from_r²SCAN's_orbitals": {"the start in PBEsol": 320, "r²SCAN": 482, "LAK": 581, "HSE06": 2708}, "run_times": ["r²SCAN ground state, with core levels and field gradients, in VASP, 2 runs (161 to 162 atoms): 637 to 943 s each on 16 vCPUs (AMD EPYC, Intel Xeon).", "single points with a core hole in r²SCAN, then LAK, then HSE06, in VASP, 2 runs (161 atoms): 4,079 to 4,108 s each on 16 vCPUs (AMD EPYC).", "LAK ground state, with core levels and field gradients, in VASP (161 atoms): 561 s on 16 vCPUs (Intel Xeon).", "HSE06 ground state, with core levels and field gradients, in VASP (161 atoms): 2,611 s on 16 vCPUs (Intel Xeon)."]}